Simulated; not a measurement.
{"formula": "MnRhGa2", "space_group": "P4/mmm", "property": "altermagnetism and spin splitting", "method": {"name": "r²SCAN", "program": "dft", "known_error": "Its classing of a given order agreed with a second analysis for all 137 antiferromagnets in our tests, so it is as sure as the calculated order and structure."}, "notes": ["These values belong to the calculated collinear order, which may well not be the real one, and another order would have others.", "The remaining notes are on the crystal's structure and ground state.", "r²SCAN can give a metal moments that are too large, or that the real one lacks, and can choose the wrong order."], "caution": "The crystal's structure or ground state is in some doubt; see the notes after the results.", "values": {"is_altermagnet": false, "largest_spin_moment_within_a_sphere_μB": 3.56}, "structure": {"cell": {"a": 3.899, "c": 3.671}, "sites": [["Mn", "1a", 0, 0, 0], ["Rh", "1c", 0.5, 0.5, 0], ["Ga", "2e", 0, 0.5, 0.5]], "relaxed_in": "r²SCAN", "starting_structure": "a calculated one from the Alexandria database"}, "ground_state": {"method": "r²SCAN", "program": "dft", "energy_above_hull_meV_per_atom": 73, "magnetic_order": "antiferromagnetic"}, "notes_on_the_results": {"notes": ["In the calculated order, spins are parallel out to 3.67 Å, and opposed in half of the Mn–Mn pairs at 3.90 Å and in half at 5.35 Å. The real crystal's pattern can be another.", "It isn't an altermagnet, since a translation takes one spin's atoms to the other's, which makes the two spins' bands the same at every k-point. None of the orders that were searched is one.", "The remaining notes are on the crystal's structure and ground state.", "The crystal's relaxation moved far from the starting structure.", "In its magnetic order, a distortion strains the crystal by up to 0.3%, which is averaged out in the structure that is given."]}}